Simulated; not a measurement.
{"formula": "Nd3Ga3Ge2O10S3", "space_group": "P-62c", "property": "relaxed structure and ground state", "method": {"name": "vdW-DF3-opt2", "program": "VASP 6.6.1", "in_general": "The crystal is relaxed with density functional theory in VASP, a plane-wave PAW code, using vdW-DF3-opt2, a nonlocal van der Waals functional, with spin. DFT starts from a learned potential's guess (PET-MAD or PET-OMat) where that lies near the starting structure, and from the starting structure too where the guess goes far. A few collinear magnetic orders are tried wherever a moment survives, and the relaxation keeps the starting symmetry unless such an order lowers it. All this is at 0 K, for perfectly ordered crystals, without zero-point energy, spin–orbit coupling or a Hubbard U. VASP gives the energies, forces and stresses, and our own optimiser moves the atoms and the cell, with the stress corrected for the finite cutoff.", "caveats": ["Holding 4f in the core can leave false steps in formation energy against La and Lu, which keep it in the valence. We haven't measured them in vdW-DF3-opt2. A frozen 4f shell overstates the lanthanides' contraction. In our r²SCAN tests against measured cells, insulators' volumes were typically 2% too large with Pr or Nd and 1 to 2% too small with Dy to Tm, against 0.5% too large with Y, La or Lu.", "The starting structure is from Yan et al., Dalton Transactions, 2025, doi:10.1039/d5dt01100k, with one misprinted coordinate corrected.", "Our PAW files hold the 4f electrons of Nd in the core, as those of a trivalent ion, so its 4f moments and levels are left out unless a method treats that shell by name."]}, "notes": ["Nd is calculated as trivalent, with its 4f electrons held in the core, so their moment and levels are left out.", "Holding 4f in the core can leave false steps in formation energy against La and Lu, which keep it in the valence. We haven't measured them in vdW-DF3-opt2. A frozen 4f shell overstates the lanthanides' contraction. In our r²SCAN tests against measured cells, insulators' volumes were typically 2% too large with Pr or Nd and 1 to 2% too small with Dy to Tm, against 0.5% too large with Y, La or Lu."], "structure": {"cell": {"a": 10.06, "c": 7.349}, "sites": [["Nd", "6h", 0.0333, 0.3864, 0.25], ["Ga", "6g", 0.8078, 0, 0], ["Ge", "4f", "1/3", "2/3", 0.0035], ["O", "2c", "1/3", "2/3", 0.25], ["O", "6g", 0.1799, 0, 0], ["O", "12i", 0.158, 0.5014, 0.5386], ["S", "6h", 0.0221, 0.6886, 0.25]], "relaxed_in": "vdW-DF3-opt2", "starting_structure": "a measured one, from a paper's table", "before_relaxation": {"space_group": "P-62c", "cell": {"a": 10.068, "c": 7.38}, "sites": [["Nd", "6h", 0.0252, 0.3821, 0.25], ["Ga", "6g", 0.8088, 0, 0], ["Ge", "4f", "1/3", "2/3", 0.0101], ["O", "2c", "1/3", "2/3", 0.25], ["O", "6g", 0.1778, 0, 0], ["O", "12i", 0.1594, 0.5029, 0.5357], ["S", "6h", 0.0183, 0.6896, 0.25]]}}, "values": {"volume_Å3_per_atom": 15.34, "density_g_per_cm3": 5.38, "formation_energy_eV_per_atom": -2.265, "band_gap_eV": 3.01, "magnetic_order_without_4f_moments": "none"}, "notes_on_the_results": {"notes": ["Relaxed Nd₃Ga₃Ge₂O₁₀S₃: space group P-62c, 42 atoms in the primitive cell, 15.34 Å³ per atom, 5.38 g/cm³", "Neighbours: Nd has 7 O at 2.34 to 2.92 Å and 2 S at 3.10 Å [1 more S at 3.92 Å]. Ga has 2 O at 1.87 Å (113° apart) and 2 S at 2.26 Å [GaO₂S₂ tetrahedron, angles 104 to 113°]. Ge has 4 O (3 at 1.74 and 1 at 1.81 Å) [GeO₄, with angles of 100 and 117°]. O1 has 2 Ge at 1.81 Å (180° apart) and 3 Nd at 2.92 Å. O2 has 2 Ga at 1.87 Å (127° apart) and 2 Nd at 2.67 Å. O3 has 1 Ge at 1.74 Å and 2 Nd at 2.34 and 2.44 Å. S has 2 Ga at 2.26 Å (108° apart) and 2 Nd at 3.10 Å. The shortest Ga–Ga distance is 3.35 Å, Nd–Ge 3.44 Å, Nd–Ga 3.59 Å, Ge–Ge 3.62 Å and Nd–Nd 3.72 Å.", "Formation energy: −2.265 eV per atom, from double hcp Nd (space group P6_3/mmc), α-Ga (space group Cmce), Ge (space group Fd-3m), O₂ molecules and orthorhombic S₈ (space group Fddd).", "Magnetism: no moments survive from a start with parallel spins. Nd's 4f moment is left out, since its 4f electrons are held in the core.", "Band gap (vdW-DF3-opt2): 3.01 eV. Whether it is direct is left open, since the calculated cell is nearly 2 copies of a smaller one, whose bands it folds together."]}, "run_times": {"this_calculation": ["The learned potential PET-OMat, first guess at the structure, which DFT may not use (42 atoms): 10 s on 4 vCPUs (Intel Xeon).", "VASP, vdW-DF3-opt2 single point, 2 runs (42 atoms): 2.7 min (12 k-points, spin-polarised, light settings) and 5.6 min (36 k-points) on 32 vCPUs.", "The learned potential PET-OMat, finite-difference Hessian to precondition DFT's relaxation (42 atoms): 14 s on 4 vCPUs (AMD EPYC).", "VASP, vdW-DF3-opt2 relaxation (42 atoms, 12 k-points, 4 steps): 8.8 min on 32 vCPUs (Intel Xeon).", "VASP, vdW-DF3-opt2 single point with band energies (42 atoms, 3×3×3 k-mesh, bands at 37 k-points): 10 min on 32 vCPUs (Intel Xeon).", "Together these used 15 vCPU-hours."]}}